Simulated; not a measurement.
{"formula": "VMn4Ga", "space_group": "C2/m", "property": "plasma frequency and Fermi velocity", "method": {"name": "r²SCAN", "program": "The DFT code and BoltzTraP2 26.3.1", "known_error": "In our tests on 28 metals, its plasma frequencies missed the measured ones by 13% in the median and were mostly too high, most of all in the magnets Fe and FeSn, at 1.7 and 2.6 times the measured."}, "notes": ["BoltzTraP2 interpolated the bands from 2356 irreducible k-points. The sums over the Fermi surface are at 300 K, without spin–orbit coupling. The plasma frequency is Drude's, unscreened. All electrons are taken to have one mean free path λ, which isn't calculated. Correlations that make electrons heavier are left out.", "These are the figures of the magnetic order that is given, and can change much with that order.", "The remaining notes are on the crystal's structure and ground state.", "r²SCAN can give a metal moments that are too large, or that the real one lacks, and can choose the wrong order.", "r²SCAN's large moments on Mn made several metals' volumes over 5% too large in our tests."], "values": {"plasma_frequency_eV": 3.22, "rms_fermi_velocity_1e5_m_per_s": 3.48, "resistivity_times_mean_free_path_1e-16_ohm_m2": 17.9, "lowest_plasma_frequency_eV": 2.19, "highest_plasma_frequency_eV": 3.76, "resistivity_times_mean_free_path_along_best_axis_1e-16_ohm_m2": 14.5, "resistivity_times_mean_free_path_along_worst_axis_1e-16_ohm_m2": 29.0}, "structure": {"cell": {"a": 9.648, "b": 3.134, "c": 5.981, "beta": 108.17}, "sites": [["V", "2a", 0, 0, 0], ["Mn", "4i", 0.3335, 0, 0.6717], ["Mn", "4i", 0.3319, 0, 0.1615], ["Ga", "2c", 0, 0, 0.5]], "relaxed_in": "r²SCAN", "starting_structure": "a calculated one from the Alexandria database"}, "ground_state": {"method": "r²SCAN", "program": "dft", "energy_above_hull_meV_per_atom": 17, "magnetic_order": "antiferromagnetic"}, "notes_on_the_results": {"notes": ["The plasma frequency is 3.76 eV along b, 3.48 at 5° from c and 2.19 at 5° from the normal to the bc plane, with a root mean square of 3.22. On their own k-mesh, these sums have 0.47 states per eV and atom at the Fermi level.", "The resistivity times λ is 14.5 × 10⁻¹⁶ Ω m² at 4° from c, 15.6 along b and 29.0 at 4° from the normal to the bc plane, with a harmonic mean of 17.9."]}, "run_times": {"this_property": ["r²SCAN single point with band energies, 12 runs (12 atoms, 540 k-points, spin-polarised): from 24 s (bands at 124 k-points) to 44 s (bands at 320 k-points) on 16 vCPUs (AMD EPYC), summing to 7.4 min.", "BoltzTraP2, band interpolation and Boltzmann transport, 4 runs (12 atoms, 18 bands): from 5 s (124 irreducible k-points) to 27 s (2,356 irreducible k-points) on 4 vCPUs (Intel Xeon), summing to 47 s.", "Together these used 2.0 vCPU-hours."]}}